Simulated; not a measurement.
{"formula": "Pd2AuF8", "space_group": "C2/m", "property": "altermagnetism and spin splitting", "method": {"name": "r²SCAN", "program": "dft", "known_error": "Its classing of a given order agreed with a second analysis for all 137 antiferromagnets in our tests, so it is as sure as the calculated order and structure."}, "notes": ["In the calculated order, spins are opposed in all of the Pd–Pd pairs at 3.13 Å and in none at 3.22 Å. The real crystal's pattern can be another.", "The values leave out spin–orbit coupling.", "The remaining notes are on the crystal's structure and ground state.", "r²SCAN can choose the wrong magnetic order, or give one to a crystal that really has none."], "caution": "The crystal's structure or ground state is in some doubt; see the notes after the results.", "values": {"is_altermagnet": false, "largest_spin_moment_within_a_sphere_μB": 0.52}, "structure": {"cell": {"a": 10.446, "b": 6.773, "c": 4.449, "beta": 91.24}, "sites": [["Pd", "4i", 0.3914, 0, 0.7518], ["Au", "2a", 0, 0, 0], ["F", "4i", 0.2101, 0, 0.7598], ["F", "4i", 0.4136, 0, 0.2528], ["F", "8j", 0.1055, 0.2085, 0.252]], "relaxed_in": "r²SCAN", "starting_structure": "a calculated one from the Alexandria database"}, "ground_state": {"method": "r²SCAN", "program": "dft", "energy_above_hull_meV_per_atom": 98, "magnetic_order": "antiferromagnetic"}, "notes_on_the_results": {"notes": ["It isn't an altermagnet, since a translation takes one spin's atoms to the other's, which makes the two spins' bands the same at every k-point. None of the orders that were searched is one.", "The remaining notes are on the crystal's structure and ground state.", "In its magnetic order, a distortion strains the crystal by up to 0.4% and shifts atoms by up to 0.02 Å, which is averaged out in the structure that is given.", "Without a U, the gap in r²SCAN of a compound with moments on an open d shell can be several times too narrow."]}}